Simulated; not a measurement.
{"formula": "Li2RhF6", "space_group": "P4_2/mnm", "property": "a calculation that gave no result", "of": {"calculation": "magnetocrystalline anisotropy", "settings": {"functional": "r2SCAN", "self-consistent": true}}, "method": {"name": "magnetocrystalline anisotropy, for the crystal as relaxed in r²SCAN", "program": "dft"}, "notes": ["The remaining notes are on the crystal's structure and ground state.", "r²SCAN can choose the wrong magnetic order, or give one to a crystal that really has none."], "caution": "The crystal's structure or ground state is in some doubt; see the notes after the results.", "structure": {"cell": {"a": 4.609, "c": 9.041}, "sites": [["Li", "4e", 0, 0, 0.3335], ["Rh", "2a", 0, 0, 0], ["F", "4f", 0.2917, 0.2917, 0], ["F", "8j", 0.3042, 0.3042, 0.3401]], "relaxed_in": "r²SCAN", "starting_structure": "a measured one from the Crystallography Open Database"}, "ground_state": {"method": "r²SCAN", "program": "dft", "energy_above_hull_meV_per_atom": 0, "magnetic_order": "ferromagnetic", "kind_of_order_is_decided_in_this_method": false}, "notes_on_the_results": {"notes": ["The anisotropy is not settled, since in a self-consistent run the spins cant by 44°, so that the order is no longer collinear. The finest k-mesh has 72 points, with a smearing of 0.05 eV.", "The remaining notes are on the crystal's structure and ground state.", "The magnetic order is undecided, since the lowest states are too close to rank with confidence.", "The gap depends on the order: in r²SCAN and on the same k-points, another state, with opposed spins and no net moment, has a gap that is 0.16 eV wider.", "Without a U, the gap in r²SCAN of a compound with moments on an open d shell can be several times too narrow.", "The ground state leaves out spin–orbit coupling, which is strong on Rh, and can change or remove the moments, and with them the order and any gap."]}, "run_times": {"this_calculation": ["r²SCAN single point with force-theorem magnetic anisotropy, stopped by an error (18 atoms, 72 k-points, spin-polarised): 23 s on 16 vCPUs (AMD EPYC).", "r²SCAN single point (18 atoms, 72 k-points, spin-polarised): 31 s on 4 vCPUs (AMD EPYC).", "pymatgen, Ewald sums of magnetic dipoles: 1 s on 4 vCPUs (AMD EPYC).", "r²SCAN+SOC single point, 4 runs (18 atoms, 72 k-points): 33 s to 4.5 min each on 16 vCPUs (AMD EPYC), summing to 7.4 min.", "Together these used 2.1 vCPU-hours."]}}